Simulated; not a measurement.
{"formula": "Cu5Au", "space_group": "P4/mmm", "property": "Bader charges", "method": {"name": "r²SCAN, with Bader's analysis of the density", "program": "our DFT code", "known_error": "In our tests on over 100 crystals, our DFT code's and VASP's mean charges of an element differed by 0.01 e in the median, and by about 0.3 e at most, in perchlorates, where our DFT code's match a calculation with all the electrons."}, "notes": ["Sites are numbered by element in the order of the structure's list, and are given only where an element's atoms differ by 0.05 e or more.", "A Bader charge is not an oxidation state: in a salt it's usually smaller, and in an alloy it also counts how the atoms share the space.", "Our own script averages the atoms' charges, and gives any maximum of the density on a bond between two like atoms of a non-metal or metalloid to those atoms.", "Electrons between the atoms, as in an electride, count as an atom's unless the density has a maximum there.", "The values leave out spin–orbit coupling."], "caution": "The crystal's structure or ground state is in some doubt; see the notes after the results.", "structure": {"cell": {"a": 2.704, "c": 10.299}, "sites": [["Cu", "1a", 0, 0, 0], ["Cu", "2g", 0, 0, 0.3107], ["Cu", "2h", 0.5, 0.5, 0.1546], ["Au", "1d", 0.5, 0.5, 0.5]], "relaxed_in": "r²SCAN", "starting_structure": "a calculated one from the Alexandria database"}, "values": {"mean_charges_e": {"Cu": 0.06, "Au": -0.32}, "charges_of_unlike_sites_e": {"Cu1": 0.0, "Cu2": 0.16, "Cu3": 0.0}, "mean_basin_volumes_Å3": {"Cu": 11.6, "Au": 17.3}}, "ground_state": {"method": "r²SCAN", "program": "our DFT code", "energy_above_hull_meV_per_atom": 40, "magnetic_order": "none"}, "notes_on_the_results": {"notes": ["The remaining notes are on the crystal's structure and ground state.", "Another structure of this formula, one from Alexandria in space group Cmmm, lies 31 meV per atom below the crystal."]}, "run_times": {"this_property": ["Our DFT code, r²SCAN single point with Bader charges (6 atoms, 1,176 k-points): 33 s on 4 vCPUs (Intel Xeon)."]}}